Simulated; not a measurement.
{"series": "H at the O vacancy of amorphous SiO₂ in a stack of SiO₂ on the polar faces of 4H-SiC, by its depth at interface 1, the Si face, (0001), of 4H-SiC under SiO₂", "what_changes": "its depth, and with it the local bonds and strain, which differ from site to site", "about": "These values are gathered from the members' own records, and the series may have further members that aren't given here. A pair of members is compared in the methods that have both. The methods disagree on it if two put it in opposite orders, each by more than any stated margin, and it's otherwise too close to tell if one is within that margin. Signs are counted likewise. A percentage is null where the mean size is within the margin. Agreement between methods doesn't show that they're right.", "quantities": [{"quantity": "the binding energy against the free atoms or radicals, in eV, with the Fermi level at mid-gap in 4H-SiC", "methods_and_checks": ["Plane-wave PAW DFT, with waves that fade out about a cutoff of 510 eV and end at 561, the one k-point (¼, ¼, ¼) and 0.01 eV of Gaussian smearing. The meta-GGA r²SCAN and the screened hybrid HSE06 each relaxed all the atoms, at a fixed lattice. The learned potential PET-MAD proposed the forms. Each defect is in its lowest held charge, and a group such as OH is whole unless a note says otherwise. A layer's band edges are calculated apart, in the same functional on a k-mesh, and lined up by the potential at its inner atoms. They are the bulk material's, and lack a thin layer's confinement, though a monolayer's are those of the lone sheet. A crystal's have r²SCAN's shift from spin–orbit coupling, which nothing else has, and a glass's lie in the tails of its bands. Against 10 measured activation energies of H₂'s reaction with dangling bonds and of the H's loss, with zero-point terms, HSE06 was 0.35 eV off on average (16% of their size). That missed our marks, but beat predicting no change between like cases. The others' mean misses were: HISS 0.36 eV (17%), r²SCAN 0.39 eV (18%). At the Si and Ge of a channel, its barriers counted from H₂ in the gas were on average 0.33 eV too low (21%), and its energies to free an H atom 0.48 eV too high (18%). Some of the measured barriers count from H₂ dissolved in the oxide, which could move that first error by 0.1 eV (6%) either way. Those are all in Si, SiGe, SiC or SiO₂, and no other material's, passivant's or step's energy was checked. r²SCAN's anharmonic X–H stretches were on average 2.6% from 12 measured ones, some of them on free surfaces. That failed our check, as it did no better between like cases than predicting no change. Against 10 measured levels of dangling bonds at Si and SiC under SiO₂, HSE06 was 0.58 eV off on average (28% of the gap). That failed our check, as it did no better between like cases than predicting no change. On Si its +1/0 levels were on average 0.31 eV too low (28%), and its 0/−1 levels 0.13 eV too high (12%). On SiC those of a C adatom over a second-layer C, which may not be the measured centre, were 2.01 eV too high (62%). On the hollow site, which was tried afterwards, its +1/0 level was 0.43 eV too low (13%), and its 0/−1 level 0.92 eV too high (28%). Against 46 measured levels of main-group defects in bulk crystals, placed in the middle of such stacks' channels, HSE06 gave a value for 43, and was 0.13 eV off on average (7% of the gap). That missed our marks, but beat predicting no change between like cases. Against 24 measured levels of transition metals placed likewise, HSE06 was 0.18 eV off on average (13% of the gap). That passed our check. Against 9 measured levels in insulators, which are less surely assigned, HSE06 gave a value for 7, and was 0.54 eV off on average (8% of the insulator's calculated gap), mostly too low. That missed our marks, but beat predicting no change between like cases. Against 36 measured valence offsets at insulators, HSE06 was 0.73 eV off on average (36% of their size), mostly too low. That missed our marks, but beat predicting no change between like cases. HSE06's isotropic hyperfine couplings were a median of 22% from 9 measured ones. That missed our marks, but beat predicting no change between like cases. For SiO₂ on the polar faces of 4H-SiC, the HSE06 barrier for holes from 4H-SiC into amorphous SiO₂, at its (0001) face, is 0.64 eV (23%) under the median of 4 laboratories' measurements, which span 1.1 eV. For SiO₂ on the polar faces of 4H-SiC, the HSE06 barrier for electrons from the valence edge of 4H-SiC into amorphous SiO₂, at its (0001) face, is 0.72 eV (12%) under one laboratory's measurement."], "members": [{"member": "at a depth of 0.9 Å (O253, which was bonded to two Si)", "note": "At mid-gap HSE06 has the charge 0 when bare, and +1 with the passivant. In HSE06's charge +3 the passivant has left the vacancy's neighbours, and bonds only to O238. That charge's energies and levels are those of the open vacancy with the passivant beside it. In HSE06's charge +2 the passivant has left the vacancy's neighbours, and bonds only to O238. That charge's energies and levels are those of the open vacancy with the passivant beside it. In HSE06's charge 0 the passivant has left the defect's own atoms, and bonds to Si175. In HSE06's charge −1 the passivant has left the defect's own atoms, and bonds to Si175.", "HSE06": 2.2, "HISS": 2.34, "r²SCAN": 2.31}, {"member": "at a depth of 2.6 Å (O278, which was bonded to two Si)", "note": "In HSE06's charge +1 the passivant has left the defect's own atoms, and bonds to Si175. In HSE06's charge 0 the passivant has left the defect's own atoms, and bonds to Si175. In HSE06's charge −1 the passivant has left the defect's own atoms, and bonds to Si175. ", "HSE06": 2.23, "HISS": 2.44, "r²SCAN": 2.47}, {"member": "at a depth of 3.1 Å (O232, which was bonded to two Si)", "note": "At mid-gap HSE06 has the charge 0 when bare, and +1 with the passivant. In HSE06's charge +3 the passivant has left the vacancy's neighbours, and bonds only to O190. That charge's energies and levels are those of the open vacancy with the passivant beside it. In HSE06's charge +2 the passivant has left the vacancy's neighbours, and bonds only to O190. That charge's energies and levels are those of the open vacancy with the passivant beside it. With the passivant: In charge −1 the atoms ended in different forms in HSE06 and r²SCAN, so part of their difference is one of structure. With the passivant: In HSE06's charge −1 the defect's rebonding has left Si180 short of a bond, about 6 Å away and 1.4 Å into the 4H-SiC from interface 1, the Si face, (0001), of 4H-SiC under SiO₂. A carrier on such an atom counts as staying at the defect, but the place given and the model of the images don't follow it there. ", "HSE06": 2.72, "HISS": 2.95, "r²SCAN": 2.59}, {"member": "at a depth of 5.0 Å (O221, which was bonded to two Si)", "note": "At mid-gap HSE06 has the charge 0 when bare, and +1 with the passivant. In HSE06's charge +3 the passivant has left the vacancy's neighbours, and bonds only to O251. That charge's energies and levels are those of the open vacancy with the passivant beside it. In HSE06's charge +2 the passivant has left the vacancy's neighbours, and bonds only to O251. That charge's energies and levels are those of the open vacancy with the passivant beside it.", "HSE06": 2.02, "HISS": 2.2, "r²SCAN": 2.0}], "agreement": {"margin": 0.05, "all methods": {"on_each_member's_sign": {"agree": 4, "disagree": 0}, "on_each_pair's_order": {"agree": 5, "disagree": 0, "too_close_to_tell": 1}}, "HISS against HSE06": {"on_each_member's_sign": {"agree": 4, "disagree": 0}, "on_each_pair's_order": {"agree": 5, "disagree": 0, "too_close_to_tell": 1}, "mean_difference": 0.19, "mean_absolute_difference_as_percent_of_the_mean_size": 8.3, "mean_absolute_difference_in_changes_between_members_as_percent_of_their_mean_size": 14.1}, "r²SCAN against HSE06": {"on_each_member's_sign": {"agree": 4, "disagree": 0}, "on_each_pair's_order": {"agree": 5, "disagree": 0, "too_close_to_tell": 1}, "mean_difference": 0.05, "mean_absolute_difference_as_percent_of_the_mean_size": 5.5, "mean_absolute_difference_in_changes_between_members_as_percent_of_their_mean_size": 58.2}}}, {"quantity": "the energy that passivation takes up, in eV, with atoms exchanged with their elements and the Fermi level at mid-gap in 4H-SiC", "methods_and_checks": ["Plane-wave PAW DFT, with waves that fade out about a cutoff of 510 eV and end at 561, the one k-point (¼, ¼, ¼) and 0.01 eV of Gaussian smearing. The meta-GGA r²SCAN and the screened hybrid HSE06 each relaxed all the atoms, at a fixed lattice. The learned potential PET-MAD proposed the forms. Each defect is in its lowest held charge, and a group such as OH is whole unless a note says otherwise. A layer's band edges are calculated apart, in the same functional on a k-mesh, and lined up by the potential at its inner atoms. They are the bulk material's, and lack a thin layer's confinement, though a monolayer's are those of the lone sheet. A crystal's have r²SCAN's shift from spin–orbit coupling, which nothing else has, and a glass's lie in the tails of its bands. Against 10 measured activation energies of H₂'s reaction with dangling bonds and of the H's loss, with zero-point terms, HSE06 was 0.35 eV off on average (16% of their size). That missed our marks, but beat predicting no change between like cases. The others' mean misses were: HISS 0.36 eV (17%), r²SCAN 0.39 eV (18%). At the Si and Ge of a channel, its barriers counted from H₂ in the gas were on average 0.33 eV too low (21%), and its energies to free an H atom 0.48 eV too high (18%). Some of the measured barriers count from H₂ dissolved in the oxide, which could move that first error by 0.1 eV (6%) either way. Those are all in Si, SiGe, SiC or SiO₂, and no other material's, passivant's or step's energy was checked. r²SCAN's anharmonic X–H stretches were on average 2.6% from 12 measured ones, some of them on free surfaces. That failed our check, as it did no better between like cases than predicting no change. Against 10 measured levels of dangling bonds at Si and SiC under SiO₂, HSE06 was 0.58 eV off on average (28% of the gap). That failed our check, as it did no better between like cases than predicting no change. On Si its +1/0 levels were on average 0.31 eV too low (28%), and its 0/−1 levels 0.13 eV too high (12%). On SiC those of a C adatom over a second-layer C, which may not be the measured centre, were 2.01 eV too high (62%). On the hollow site, which was tried afterwards, its +1/0 level was 0.43 eV too low (13%), and its 0/−1 level 0.92 eV too high (28%). Against 46 measured levels of main-group defects in bulk crystals, placed in the middle of such stacks' channels, HSE06 gave a value for 43, and was 0.13 eV off on average (7% of the gap). That missed our marks, but beat predicting no change between like cases. Against 24 measured levels of transition metals placed likewise, HSE06 was 0.18 eV off on average (13% of the gap). That passed our check. Against 9 measured levels in insulators, which are less surely assigned, HSE06 gave a value for 7, and was 0.54 eV off on average (8% of the insulator's calculated gap), mostly too low. That missed our marks, but beat predicting no change between like cases. Against 36 measured valence offsets at insulators, HSE06 was 0.73 eV off on average (36% of their size), mostly too low. That missed our marks, but beat predicting no change between like cases. HSE06's isotropic hyperfine couplings were a median of 22% from 9 measured ones. That missed our marks, but beat predicting no change between like cases. For SiO₂ on the polar faces of 4H-SiC, the HSE06 barrier for holes from 4H-SiC into amorphous SiO₂, at its (0001) face, is 0.64 eV (23%) under the median of 4 laboratories' measurements, which span 1.1 eV. For SiO₂ on the polar faces of 4H-SiC, the HSE06 barrier for electrons from the valence edge of 4H-SiC into amorphous SiO₂, at its (0001) face, is 0.72 eV (12%) under one laboratory's measurement."], "members": [{"member": "at a depth of 0.9 Å (O253, which was bonded to two Si)", "note": "At mid-gap HSE06 has the charge 0 when bare, and +1 with the passivant. In HSE06's charge +3 the passivant has left the vacancy's neighbours, and bonds only to O238. That charge's energies and levels are those of the open vacancy with the passivant beside it. In HSE06's charge +2 the passivant has left the vacancy's neighbours, and bonds only to O238. That charge's energies and levels are those of the open vacancy with the passivant beside it. In HSE06's charge 0 the passivant has left the defect's own atoms, and bonds to Si175. In HSE06's charge −1 the passivant has left the defect's own atoms, and bonds to Si175.", "HSE06": 0.06, "HISS": -0.08, "r²SCAN": 0.03}, {"member": "at a depth of 2.6 Å (O278, which was bonded to two Si)", "note": "In HSE06's charge +1 the passivant has left the defect's own atoms, and bonds to Si175. In HSE06's charge 0 the passivant has left the defect's own atoms, and bonds to Si175. In HSE06's charge −1 the passivant has left the defect's own atoms, and bonds to Si175. ", "HSE06": 0.03, "HISS": -0.18, "r²SCAN": -0.14}, {"member": "at a depth of 3.1 Å (O232, which was bonded to two Si)", "note": "At mid-gap HSE06 has the charge 0 when bare, and +1 with the passivant. In HSE06's charge +3 the passivant has left the vacancy's neighbours, and bonds only to O190. That charge's energies and levels are those of the open vacancy with the passivant beside it. In HSE06's charge +2 the passivant has left the vacancy's neighbours, and bonds only to O190. That charge's energies and levels are those of the open vacancy with the passivant beside it. With the passivant: In charge −1 the atoms ended in different forms in HSE06 and r²SCAN, so part of their difference is one of structure. With the passivant: In HSE06's charge −1 the defect's rebonding has left Si180 short of a bond, about 6 Å away and 1.4 Å into the 4H-SiC from interface 1, the Si face, (0001), of 4H-SiC under SiO₂. A carrier on such an atom counts as staying at the defect, but the place given and the model of the images don't follow it there. ", "HSE06": -0.45, "HISS": -0.69, "r²SCAN": -0.25}, {"member": "at a depth of 5.0 Å (O221, which was bonded to two Si)", "note": "At mid-gap HSE06 has the charge 0 when bare, and +1 with the passivant. In HSE06's charge +3 the passivant has left the vacancy's neighbours, and bonds only to O251. That charge's energies and levels are those of the open vacancy with the passivant beside it. In HSE06's charge +2 the passivant has left the vacancy's neighbours, and bonds only to O251. That charge's energies and levels are those of the open vacancy with the passivant beside it.", "HSE06": 0.24, "HISS": 0.06, "r²SCAN": 0.34}], "agreement": {"margin": 0.05, "all methods": {"on_each_member's_sign": {"agree": 2, "disagree": 1, "too_close_to_tell": 1}, "on_each_pair's_order": {"agree": 5, "disagree": 0, "too_close_to_tell": 1}}, "HISS against HSE06": {"on_each_member's_sign": {"agree": 2, "disagree": 1, "too_close_to_tell": 1}, "on_each_pair's_order": {"agree": 5, "disagree": 0, "too_close_to_tell": 1}, "mean_difference": -0.192, "mean_absolute_difference_as_percent_of_the_mean_size": 98.7, "mean_absolute_difference_in_changes_between_members_as_percent_of_their_mean_size": 15.7}, "r²SCAN against HSE06": {"on_each_member's_sign": {"agree": 2, "disagree": 0, "too_close_to_tell": 2}, "on_each_pair's_order": {"agree": 5, "disagree": 0, "too_close_to_tell": 1}, "mean_difference": 0.025, "mean_absolute_difference_as_percent_of_the_mean_size": 64.1, "mean_absolute_difference_in_changes_between_members_as_percent_of_their_mean_size": 59.0}}}, {"quantity": "the level +3/+2 with the passivant, in eV over the valence edge of 4H-SiC", "methods_and_checks": ["Plane-wave PAW DFT, with waves that fade out about a cutoff of 510 eV and end at 561, the one k-point (¼, ¼, ¼) and 0.01 eV of Gaussian smearing. The meta-GGA r²SCAN and the screened hybrid HSE06 each relaxed all the atoms, at a fixed lattice. The learned potential PET-MAD proposed the forms. Each defect is in its lowest held charge, and a group such as OH is whole unless a note says otherwise. A layer's band edges are calculated apart, in the same functional on a k-mesh, and lined up by the potential at its inner atoms. They are the bulk material's, and lack a thin layer's confinement, though a monolayer's are those of the lone sheet. A crystal's have r²SCAN's shift from spin–orbit coupling, which nothing else has, and a glass's lie in the tails of its bands. Against 10 measured activation energies of H₂'s reaction with dangling bonds and of the H's loss, with zero-point terms, HSE06 was 0.35 eV off on average (16% of their size). That missed our marks, but beat predicting no change between like cases. The others' mean misses were: HISS 0.36 eV (17%), r²SCAN 0.39 eV (18%). At the Si and Ge of a channel, its barriers counted from H₂ in the gas were on average 0.33 eV too low (21%), and its energies to free an H atom 0.48 eV too high (18%). Some of the measured barriers count from H₂ dissolved in the oxide, which could move that first error by 0.1 eV (6%) either way. Those are all in Si, SiGe, SiC or SiO₂, and no other material's, passivant's or step's energy was checked. r²SCAN's anharmonic X–H stretches were on average 2.6% from 12 measured ones, some of them on free surfaces. That failed our check, as it did no better between like cases than predicting no change. Against 10 measured levels of dangling bonds at Si and SiC under SiO₂, HSE06 was 0.58 eV off on average (28% of the gap). That failed our check, as it did no better between like cases than predicting no change. On Si its +1/0 levels were on average 0.31 eV too low (28%), and its 0/−1 levels 0.13 eV too high (12%). On SiC those of a C adatom over a second-layer C, which may not be the measured centre, were 2.01 eV too high (62%). On the hollow site, which was tried afterwards, its +1/0 level was 0.43 eV too low (13%), and its 0/−1 level 0.92 eV too high (28%). Against 46 measured levels of main-group defects in bulk crystals, placed in the middle of such stacks' channels, HSE06 gave a value for 43, and was 0.13 eV off on average (7% of the gap). That missed our marks, but beat predicting no change between like cases. Against 24 measured levels of transition metals placed likewise, HSE06 was 0.18 eV off on average (13% of the gap). That passed our check. Against 9 measured levels in insulators, which are less surely assigned, HSE06 gave a value for 7, and was 0.54 eV off on average (8% of the insulator's calculated gap), mostly too low. That missed our marks, but beat predicting no change between like cases. Against 36 measured valence offsets at insulators, HSE06 was 0.73 eV off on average (36% of their size), mostly too low. That missed our marks, but beat predicting no change between like cases. HSE06's isotropic hyperfine couplings were a median of 22% from 9 measured ones. That missed our marks, but beat predicting no change between like cases. For SiO₂ on the polar faces of 4H-SiC, the HSE06 barrier for holes from 4H-SiC into amorphous SiO₂, at its (0001) face, is 0.64 eV (23%) under the median of 4 laboratories' measurements, which span 1.1 eV. For SiO₂ on the polar faces of 4H-SiC, the HSE06 barrier for electrons from the valence edge of 4H-SiC into amorphous SiO₂, at its (0001) face, is 0.72 eV (12%) under one laboratory's measurement."], "members": [{"member": "at a depth of 0.9 Å (O253, which was bonded to two Si)", "note": "In HSE06 these two charges are never the lowest together. In HSE06's charge +3 the passivant has left the vacancy's neighbours, and bonds only to O238. That charge's energies and levels are those of the open vacancy with the passivant beside it. In HSE06's charge +2 the passivant has left the vacancy's neighbours, and bonds only to O238. That charge's energies and levels are those of the open vacancy with the passivant beside it. In HSE06's charge 0 the passivant has left the defect's own atoms, and bonds to Si175. In HSE06's charge −1 the passivant has left the defect's own atoms, and bonds to Si175.", "HSE06": 0.81, "HISS": 1.05, "TASK": 0.5, "r²SCAN": 0.36}, {"member": "at a depth of 3.1 Å (O232, which was bonded to two Si)", "note": "In HSE06 these two charges are never the lowest together. In HSE06's charge +3 the passivant has left the vacancy's neighbours, and bonds only to O190. That charge's energies and levels are those of the open vacancy with the passivant beside it. In HSE06's charge +2 the passivant has left the vacancy's neighbours, and bonds only to O190. That charge's energies and levels are those of the open vacancy with the passivant beside it. With the passivant: In charge −1 the atoms ended in different forms in HSE06 and r²SCAN, so part of their difference is one of structure. With the passivant: In HSE06's charge −1 the defect's rebonding has left Si180 short of a bond, about 6 Å away and 1.4 Å into the 4H-SiC from interface 1, the Si face, (0001), of 4H-SiC under SiO₂. A carrier on such an atom counts as staying at the defect, but the place given and the model of the images don't follow it there. ", "HSE06": 0.65, "HISS": 0.94, "TASK": 0.24, "r²SCAN": 0.14}, {"member": "at a depth of 5.0 Å (O221, which was bonded to two Si)", "note": "In HSE06 these two charges are never the lowest together. In HSE06's charge +3 the passivant has left the vacancy's neighbours, and bonds only to O251. That charge's energies and levels are those of the open vacancy with the passivant beside it. In HSE06's charge +2 the passivant has left the vacancy's neighbours, and bonds only to O251. That charge's energies and levels are those of the open vacancy with the passivant beside it.", "HSE06": 0.3, "HISS": 0.61, "TASK": -0.05, "r²SCAN": -0.22}], "agreement": {"margin": 0.05, "HISS against HSE06": {"on_each_member's_sign": {"agree": 3, "disagree": 0}, "on_each_pair's_order": {"agree": 3, "disagree": 0}, "mean_difference": 0.28, "mean_absolute_difference_as_percent_of_the_mean_size": 47.7, "mean_absolute_difference_in_changes_between_members_as_percent_of_their_mean_size": 13.7}, "TASK against HSE06": {"on_each_member's_sign": {"agree": 2, "disagree": 0, "too_close_to_tell": 1}, "on_each_pair's_order": {"agree": 3, "disagree": 0}, "mean_difference": -0.357, "mean_absolute_difference_as_percent_of_the_mean_size": 60.8, "mean_absolute_difference_in_changes_between_members_as_percent_of_their_mean_size": 19.6}, "r²SCAN against HSE06": {"on_each_member's_sign": {"agree": 2, "disagree": 1}, "on_each_pair's_order": {"agree": 3, "disagree": 0}, "mean_difference": -0.493, "mean_absolute_difference_as_percent_of_the_mean_size": 84.1, "mean_absolute_difference_in_changes_between_members_as_percent_of_their_mean_size": 13.7}}}, {"quantity": "the level +3/+1 with the passivant, in eV over the valence edge of 4H-SiC", "methods_and_checks": ["Plane-wave PAW DFT, with waves that fade out about a cutoff of 510 eV and end at 561, the one k-point (¼, ¼, ¼) and 0.01 eV of Gaussian smearing. The meta-GGA r²SCAN and the screened hybrid HSE06 each relaxed all the atoms, at a fixed lattice. The learned potential PET-MAD proposed the forms. Each defect is in its lowest held charge, and a group such as OH is whole unless a note says otherwise. A layer's band edges are calculated apart, in the same functional on a k-mesh, and lined up by the potential at its inner atoms. They are the bulk material's, and lack a thin layer's confinement, though a monolayer's are those of the lone sheet. A crystal's have r²SCAN's shift from spin–orbit coupling, which nothing else has, and a glass's lie in the tails of its bands. Against 10 measured activation energies of H₂'s reaction with dangling bonds and of the H's loss, with zero-point terms, HSE06 was 0.35 eV off on average (16% of their size). That missed our marks, but beat predicting no change between like cases. The others' mean misses were: HISS 0.36 eV (17%), r²SCAN 0.39 eV (18%). At the Si and Ge of a channel, its barriers counted from H₂ in the gas were on average 0.33 eV too low (21%), and its energies to free an H atom 0.48 eV too high (18%). Some of the measured barriers count from H₂ dissolved in the oxide, which could move that first error by 0.1 eV (6%) either way. Those are all in Si, SiGe, SiC or SiO₂, and no other material's, passivant's or step's energy was checked. r²SCAN's anharmonic X–H stretches were on average 2.6% from 12 measured ones, some of them on free surfaces. That failed our check, as it did no better between like cases than predicting no change. Against 10 measured levels of dangling bonds at Si and SiC under SiO₂, HSE06 was 0.58 eV off on average (28% of the gap). That failed our check, as it did no better between like cases than predicting no change. On Si its +1/0 levels were on average 0.31 eV too low (28%), and its 0/−1 levels 0.13 eV too high (12%). On SiC those of a C adatom over a second-layer C, which may not be the measured centre, were 2.01 eV too high (62%). On the hollow site, which was tried afterwards, its +1/0 level was 0.43 eV too low (13%), and its 0/−1 level 0.92 eV too high (28%). Against 46 measured levels of main-group defects in bulk crystals, placed in the middle of such stacks' channels, HSE06 gave a value for 43, and was 0.13 eV off on average (7% of the gap). That missed our marks, but beat predicting no change between like cases. Against 24 measured levels of transition metals placed likewise, HSE06 was 0.18 eV off on average (13% of the gap). That passed our check. Against 9 measured levels in insulators, which are less surely assigned, HSE06 gave a value for 7, and was 0.54 eV off on average (8% of the insulator's calculated gap), mostly too low. That missed our marks, but beat predicting no change between like cases. Against 36 measured valence offsets at insulators, HSE06 was 0.73 eV off on average (36% of their size), mostly too low. That missed our marks, but beat predicting no change between like cases. HSE06's isotropic hyperfine couplings were a median of 22% from 9 measured ones. That missed our marks, but beat predicting no change between like cases. For SiO₂ on the polar faces of 4H-SiC, the HSE06 barrier for holes from 4H-SiC into amorphous SiO₂, at its (0001) face, is 0.64 eV (23%) under the median of 4 laboratories' measurements, which span 1.1 eV. For SiO₂ on the polar faces of 4H-SiC, the HSE06 barrier for electrons from the valence edge of 4H-SiC into amorphous SiO₂, at its (0001) face, is 0.72 eV (12%) under one laboratory's measurement."], "members": [{"member": "at a depth of 0.9 Å (O253, which was bonded to two Si)", "note": "In HSE06's charge +3 the passivant has left the vacancy's neighbours, and bonds only to O238. That charge's energies and levels are those of the open vacancy with the passivant beside it. In HSE06's charge +2 the passivant has left the vacancy's neighbours, and bonds only to O238. That charge's energies and levels are those of the open vacancy with the passivant beside it. In HSE06's charge 0 the passivant has left the defect's own atoms, and bonds to Si175. In HSE06's charge −1 the passivant has left the defect's own atoms, and bonds to Si175.", "HSE06": -0.35, "HISS": -0.09, "TASK": -1.16, "r²SCAN": -0.86}, {"member": "at a depth of 3.1 Å (O232, which was bonded to two Si)", "note": "In HSE06's charge +3 the passivant has left the vacancy's neighbours, and bonds only to O190. That charge's energies and levels are those of the open vacancy with the passivant beside it. In HSE06's charge +2 the passivant has left the vacancy's neighbours, and bonds only to O190. That charge's energies and levels are those of the open vacancy with the passivant beside it. With the passivant: In charge −1 the atoms ended in different forms in HSE06 and r²SCAN, so part of their difference is one of structure. With the passivant: In HSE06's charge −1 the defect's rebonding has left Si180 short of a bond, about 6 Å away and 1.4 Å into the 4H-SiC from interface 1, the Si face, (0001), of 4H-SiC under SiO₂. A carrier on such an atom counts as staying at the defect, but the place given and the model of the images don't follow it there. ", "HSE06": -0.19, "HISS": 0.07, "TASK": -0.86, "r²SCAN": -0.66}, {"member": "at a depth of 5.0 Å (O221, which was bonded to two Si)", "note": "In HSE06's charge +3 the passivant has left the vacancy's neighbours, and bonds only to O251. That charge's energies and levels are those of the open vacancy with the passivant beside it. In HSE06's charge +2 the passivant has left the vacancy's neighbours, and bonds only to O251. That charge's energies and levels are those of the open vacancy with the passivant beside it.", "HSE06": -0.83, "HISS": -0.52, "TASK": -1.87, "r²SCAN": -1.31}], "agreement": {"margin": 0.05, "HISS against HSE06": {"on_each_member's_sign": {"agree": 2, "disagree": 1}, "on_each_pair's_order": {"agree": 3, "disagree": 0}, "mean_difference": 0.277, "mean_absolute_difference_as_percent_of_the_mean_size": 60.6, "mean_absolute_difference_in_changes_between_members_as_percent_of_their_mean_size": 7.8}, "TASK against HSE06": {"on_each_member's_sign": {"agree": 3, "disagree": 0}, "on_each_pair's_order": {"agree": 3, "disagree": 0}, "mean_difference": -0.84, "mean_absolute_difference_as_percent_of_the_mean_size": 183.9, "mean_absolute_difference_in_changes_between_members_as_percent_of_their_mean_size": 57.8}, "r²SCAN against HSE06": {"on_each_member's_sign": {"agree": 3, "disagree": 0}, "on_each_pair's_order": {"agree": 3, "disagree": 0}, "mean_difference": -0.487, "mean_absolute_difference_as_percent_of_the_mean_size": 106.6, "mean_absolute_difference_in_changes_between_members_as_percent_of_their_mean_size": 6.2}}}, {"quantity": "the level +2/+1 with the passivant, in eV over the valence edge of 4H-SiC", "methods_and_checks": ["Plane-wave PAW DFT, with waves that fade out about a cutoff of 510 eV and end at 561, the one k-point (¼, ¼, ¼) and 0.01 eV of Gaussian smearing. The meta-GGA r²SCAN and the screened hybrid HSE06 each relaxed all the atoms, at a fixed lattice. The learned potential PET-MAD proposed the forms. Each defect is in its lowest held charge, and a group such as OH is whole unless a note says otherwise. A layer's band edges are calculated apart, in the same functional on a k-mesh, and lined up by the potential at its inner atoms. They are the bulk material's, and lack a thin layer's confinement, though a monolayer's are those of the lone sheet. A crystal's have r²SCAN's shift from spin–orbit coupling, which nothing else has, and a glass's lie in the tails of its bands. Against 10 measured activation energies of H₂'s reaction with dangling bonds and of the H's loss, with zero-point terms, HSE06 was 0.35 eV off on average (16% of their size). That missed our marks, but beat predicting no change between like cases. The others' mean misses were: HISS 0.36 eV (17%), r²SCAN 0.39 eV (18%). At the Si and Ge of a channel, its barriers counted from H₂ in the gas were on average 0.33 eV too low (21%), and its energies to free an H atom 0.48 eV too high (18%). Some of the measured barriers count from H₂ dissolved in the oxide, which could move that first error by 0.1 eV (6%) either way. Those are all in Si, SiGe, SiC or SiO₂, and no other material's, passivant's or step's energy was checked. r²SCAN's anharmonic X–H stretches were on average 2.6% from 12 measured ones, some of them on free surfaces. That failed our check, as it did no better between like cases than predicting no change. Against 10 measured levels of dangling bonds at Si and SiC under SiO₂, HSE06 was 0.58 eV off on average (28% of the gap). That failed our check, as it did no better between like cases than predicting no change. On Si its +1/0 levels were on average 0.31 eV too low (28%), and its 0/−1 levels 0.13 eV too high (12%). On SiC those of a C adatom over a second-layer C, which may not be the measured centre, were 2.01 eV too high (62%). On the hollow site, which was tried afterwards, its +1/0 level was 0.43 eV too low (13%), and its 0/−1 level 0.92 eV too high (28%). Against 46 measured levels of main-group defects in bulk crystals, placed in the middle of such stacks' channels, HSE06 gave a value for 43, and was 0.13 eV off on average (7% of the gap). That missed our marks, but beat predicting no change between like cases. Against 24 measured levels of transition metals placed likewise, HSE06 was 0.18 eV off on average (13% of the gap). That passed our check. Against 9 measured levels in insulators, which are less surely assigned, HSE06 gave a value for 7, and was 0.54 eV off on average (8% of the insulator's calculated gap), mostly too low. That missed our marks, but beat predicting no change between like cases. Against 36 measured valence offsets at insulators, HSE06 was 0.73 eV off on average (36% of their size), mostly too low. That missed our marks, but beat predicting no change between like cases. HSE06's isotropic hyperfine couplings were a median of 22% from 9 measured ones. That missed our marks, but beat predicting no change between like cases. For SiO₂ on the polar faces of 4H-SiC, the HSE06 barrier for holes from 4H-SiC into amorphous SiO₂, at its (0001) face, is 0.64 eV (23%) under the median of 4 laboratories' measurements, which span 1.1 eV. For SiO₂ on the polar faces of 4H-SiC, the HSE06 barrier for electrons from the valence edge of 4H-SiC into amorphous SiO₂, at its (0001) face, is 0.72 eV (12%) under one laboratory's measurement."], "members": [{"member": "at a depth of 0.9 Å (O253, which was bonded to two Si)", "note": "In HSE06 these two charges are never the lowest together. In HSE06's charge +3 the passivant has left the vacancy's neighbours, and bonds only to O238. That charge's energies and levels are those of the open vacancy with the passivant beside it. In HSE06's charge +2 the passivant has left the vacancy's neighbours, and bonds only to O238. That charge's energies and levels are those of the open vacancy with the passivant beside it. In HSE06's charge 0 the passivant has left the defect's own atoms, and bonds to Si175. In HSE06's charge −1 the passivant has left the defect's own atoms, and bonds to Si175.", "HSE06": -1.52, "HISS": -1.23, "TASK": -2.82, "r²SCAN": -2.09}, {"member": "at a depth of 3.1 Å (O232, which was bonded to two Si)", "note": "In HSE06 these two charges are never the lowest together. In HSE06's charge +3 the passivant has left the vacancy's neighbours, and bonds only to O190. That charge's energies and levels are those of the open vacancy with the passivant beside it. In HSE06's charge +2 the passivant has left the vacancy's neighbours, and bonds only to O190. That charge's energies and levels are those of the open vacancy with the passivant beside it. With the passivant: In charge −1 the atoms ended in different forms in HSE06 and r²SCAN, so part of their difference is one of structure. With the passivant: In HSE06's charge −1 the defect's rebonding has left Si180 short of a bond, about 6 Å away and 1.4 Å into the 4H-SiC from interface 1, the Si face, (0001), of 4H-SiC under SiO₂. A carrier on such an atom counts as staying at the defect, but the place given and the model of the images don't follow it there. ", "HSE06": -1.02, "HISS": -0.8, "TASK": -1.96, "r²SCAN": -1.46}, {"member": "at a depth of 5.0 Å (O221, which was bonded to two Si)", "note": "In HSE06 these two charges are never the lowest together. In HSE06's charge +3 the passivant has left the vacancy's neighbours, and bonds only to O251. That charge's energies and levels are those of the open vacancy with the passivant beside it. In HSE06's charge +2 the passivant has left the vacancy's neighbours, and bonds only to O251. That charge's energies and levels are those of the open vacancy with the passivant beside it.", "HSE06": -1.95, "HISS": -1.66, "TASK": -3.69, "r²SCAN": -2.4}], "agreement": {"margin": 0.05, "HISS against HSE06": {"on_each_member's_sign": {"agree": 3, "disagree": 0}, "on_each_pair's_order": {"agree": 3, "disagree": 0}, "mean_difference": 0.267, "mean_absolute_difference_as_percent_of_the_mean_size": 17.8, "mean_absolute_difference_in_changes_between_members_as_percent_of_their_mean_size": 7.5}, "TASK against HSE06": {"on_each_member's_sign": {"agree": 3, "disagree": 0}, "on_each_pair's_order": {"agree": 3, "disagree": 0}, "mean_difference": -1.33, "mean_absolute_difference_as_percent_of_the_mean_size": 88.6, "mean_absolute_difference_in_changes_between_members_as_percent_of_their_mean_size": 86.0}, "r²SCAN against HSE06": {"on_each_member's_sign": {"agree": 3, "disagree": 0}, "on_each_pair's_order": {"agree": 3, "disagree": 0}, "mean_difference": -0.487, "mean_absolute_difference_as_percent_of_the_mean_size": 32.5, "mean_absolute_difference_in_changes_between_members_as_percent_of_their_mean_size": 14.0}}}, {"quantity": "the level +1/0 with the passivant, in eV over the valence edge of 4H-SiC", "methods_and_checks": ["Plane-wave PAW DFT, with waves that fade out about a cutoff of 510 eV and end at 561, the one k-point (¼, ¼, ¼) and 0.01 eV of Gaussian smearing. The meta-GGA r²SCAN and the screened hybrid HSE06 each relaxed all the atoms, at a fixed lattice. The learned potential PET-MAD proposed the forms. Each defect is in its lowest held charge, and a group such as OH is whole unless a note says otherwise. A layer's band edges are calculated apart, in the same functional on a k-mesh, and lined up by the potential at its inner atoms. They are the bulk material's, and lack a thin layer's confinement, though a monolayer's are those of the lone sheet. A crystal's have r²SCAN's shift from spin–orbit coupling, which nothing else has, and a glass's lie in the tails of its bands. Against 10 measured activation energies of H₂'s reaction with dangling bonds and of the H's loss, with zero-point terms, HSE06 was 0.35 eV off on average (16% of their size). That missed our marks, but beat predicting no change between like cases. The others' mean misses were: HISS 0.36 eV (17%), r²SCAN 0.39 eV (18%). At the Si and Ge of a channel, its barriers counted from H₂ in the gas were on average 0.33 eV too low (21%), and its energies to free an H atom 0.48 eV too high (18%). Some of the measured barriers count from H₂ dissolved in the oxide, which could move that first error by 0.1 eV (6%) either way. Those are all in Si, SiGe, SiC or SiO₂, and no other material's, passivant's or step's energy was checked. r²SCAN's anharmonic X–H stretches were on average 2.6% from 12 measured ones, some of them on free surfaces. That failed our check, as it did no better between like cases than predicting no change. Against 10 measured levels of dangling bonds at Si and SiC under SiO₂, HSE06 was 0.58 eV off on average (28% of the gap). That failed our check, as it did no better between like cases than predicting no change. On Si its +1/0 levels were on average 0.31 eV too low (28%), and its 0/−1 levels 0.13 eV too high (12%). On SiC those of a C adatom over a second-layer C, which may not be the measured centre, were 2.01 eV too high (62%). On the hollow site, which was tried afterwards, its +1/0 level was 0.43 eV too low (13%), and its 0/−1 level 0.92 eV too high (28%). Against 46 measured levels of main-group defects in bulk crystals, placed in the middle of such stacks' channels, HSE06 gave a value for 43, and was 0.13 eV off on average (7% of the gap). That missed our marks, but beat predicting no change between like cases. Against 24 measured levels of transition metals placed likewise, HSE06 was 0.18 eV off on average (13% of the gap). That passed our check. Against 9 measured levels in insulators, which are less surely assigned, HSE06 gave a value for 7, and was 0.54 eV off on average (8% of the insulator's calculated gap), mostly too low. That missed our marks, but beat predicting no change between like cases. Against 36 measured valence offsets at insulators, HSE06 was 0.73 eV off on average (36% of their size), mostly too low. That missed our marks, but beat predicting no change between like cases. HSE06's isotropic hyperfine couplings were a median of 22% from 9 measured ones. That missed our marks, but beat predicting no change between like cases. For SiO₂ on the polar faces of 4H-SiC, the HSE06 barrier for holes from 4H-SiC into amorphous SiO₂, at its (0001) face, is 0.64 eV (23%) under the median of 4 laboratories' measurements, which span 1.1 eV. For SiO₂ on the polar faces of 4H-SiC, the HSE06 barrier for electrons from the valence edge of 4H-SiC into amorphous SiO₂, at its (0001) face, is 0.72 eV (12%) under one laboratory's measurement."], "members": [{"member": "at a depth of 0.9 Å (O253, which was bonded to two Si)", "note": "In HSE06's charge +3 the passivant has left the vacancy's neighbours, and bonds only to O238. That charge's energies and levels are those of the open vacancy with the passivant beside it. In HSE06's charge +2 the passivant has left the vacancy's neighbours, and bonds only to O238. That charge's energies and levels are those of the open vacancy with the passivant beside it. In HSE06's charge 0 the passivant has left the defect's own atoms, and bonds to Si175. In HSE06's charge −1 the passivant has left the defect's own atoms, and bonds to Si175.", "HSE06": 1.69, "HISS": 1.88, "TASK": 1.48, "r²SCAN": 1.14}, {"member": "at a depth of 2.6 Å (O278, which was bonded to two Si)", "note": "In HSE06's charge +1 the passivant has left the defect's own atoms, and bonds to Si175. In HSE06's charge 0 the passivant has left the defect's own atoms, and bonds to Si175. In HSE06's charge −1 the passivant has left the defect's own atoms, and bonds to Si175. ", "HSE06": 1.42, "HISS": 1.7, "TASK": 0.9, "r²SCAN": 0.88}, {"member": "at a depth of 3.1 Å (O232, which was bonded to two Si)", "note": "In HSE06's charge +3 the passivant has left the vacancy's neighbours, and bonds only to O190. That charge's energies and levels are those of the open vacancy with the passivant beside it. In HSE06's charge +2 the passivant has left the vacancy's neighbours, and bonds only to O190. That charge's energies and levels are those of the open vacancy with the passivant beside it. With the passivant: In charge −1 the atoms ended in different forms in HSE06 and r²SCAN, so part of their difference is one of structure. With the passivant: In HSE06's charge −1 the defect's rebonding has left Si180 short of a bond, about 6 Å away and 1.4 Å into the 4H-SiC from interface 1, the Si face, (0001), of 4H-SiC under SiO₂. A carrier on such an atom counts as staying at the defect, but the place given and the model of the images don't follow it there. ", "HSE06": 2.56, "HISS": 2.93, "TASK": 1.86, "r²SCAN": 2.02}, {"member": "at a depth of 5.0 Å (O221, which was bonded to two Si)", "note": "In HSE06's charge +3 the passivant has left the vacancy's neighbours, and bonds only to O251. That charge's energies and levels are those of the open vacancy with the passivant beside it. In HSE06's charge +2 the passivant has left the vacancy's neighbours, and bonds only to O251. That charge's energies and levels are those of the open vacancy with the passivant beside it.", "HSE06": 1.74, "HISS": 1.95, "TASK": 1.64, "r²SCAN": 1.28}], "agreement": {"margin": 0.05, "HISS against HSE06": {"on_each_member's_sign": {"agree": 4, "disagree": 0}, "on_each_pair's_order": {"agree": 5, "disagree": 0, "too_close_to_tell": 1}, "mean_difference": 0.263, "mean_absolute_difference_as_percent_of_the_mean_size": 14.2, "mean_absolute_difference_in_changes_between_members_as_percent_of_their_mean_size": 17.6}, "TASK against HSE06": {"on_each_member's_sign": {"agree": 4, "disagree": 0}, "on_each_pair's_order": {"agree": 5, "disagree": 0, "too_close_to_tell": 1}, "mean_difference": -0.382, "mean_absolute_difference_as_percent_of_the_mean_size": 20.6, "mean_absolute_difference_in_changes_between_members_as_percent_of_their_mean_size": 60.8}, "r²SCAN against HSE06": {"on_each_member's_sign": {"agree": 4, "disagree": 0}, "on_each_pair's_order": {"agree": 5, "disagree": 0, "too_close_to_tell": 1}, "mean_difference": -0.522, "mean_absolute_difference_as_percent_of_the_mean_size": 28.2, "mean_absolute_difference_in_changes_between_members_as_percent_of_their_mean_size": 7.8}}}, {"quantity": "the level 0/−1 with the passivant, in eV over the valence edge of 4H-SiC", "methods_and_checks": ["Plane-wave PAW DFT, with waves that fade out about a cutoff of 510 eV and end at 561, the one k-point (¼, ¼, ¼) and 0.01 eV of Gaussian smearing. The meta-GGA r²SCAN and the screened hybrid HSE06 each relaxed all the atoms, at a fixed lattice. The learned potential PET-MAD proposed the forms. Each defect is in its lowest held charge, and a group such as OH is whole unless a note says otherwise. A layer's band edges are calculated apart, in the same functional on a k-mesh, and lined up by the potential at its inner atoms. They are the bulk material's, and lack a thin layer's confinement, though a monolayer's are those of the lone sheet. A crystal's have r²SCAN's shift from spin–orbit coupling, which nothing else has, and a glass's lie in the tails of its bands. Against 10 measured activation energies of H₂'s reaction with dangling bonds and of the H's loss, with zero-point terms, HSE06 was 0.35 eV off on average (16% of their size). That missed our marks, but beat predicting no change between like cases. The others' mean misses were: HISS 0.36 eV (17%), r²SCAN 0.39 eV (18%). At the Si and Ge of a channel, its barriers counted from H₂ in the gas were on average 0.33 eV too low (21%), and its energies to free an H atom 0.48 eV too high (18%). Some of the measured barriers count from H₂ dissolved in the oxide, which could move that first error by 0.1 eV (6%) either way. Those are all in Si, SiGe, SiC or SiO₂, and no other material's, passivant's or step's energy was checked. r²SCAN's anharmonic X–H stretches were on average 2.6% from 12 measured ones, some of them on free surfaces. That failed our check, as it did no better between like cases than predicting no change. Against 10 measured levels of dangling bonds at Si and SiC under SiO₂, HSE06 was 0.58 eV off on average (28% of the gap). That failed our check, as it did no better between like cases than predicting no change. On Si its +1/0 levels were on average 0.31 eV too low (28%), and its 0/−1 levels 0.13 eV too high (12%). On SiC those of a C adatom over a second-layer C, which may not be the measured centre, were 2.01 eV too high (62%). On the hollow site, which was tried afterwards, its +1/0 level was 0.43 eV too low (13%), and its 0/−1 level 0.92 eV too high (28%). Against 46 measured levels of main-group defects in bulk crystals, placed in the middle of such stacks' channels, HSE06 gave a value for 43, and was 0.13 eV off on average (7% of the gap). That missed our marks, but beat predicting no change between like cases. Against 24 measured levels of transition metals placed likewise, HSE06 was 0.18 eV off on average (13% of the gap). That passed our check. Against 9 measured levels in insulators, which are less surely assigned, HSE06 gave a value for 7, and was 0.54 eV off on average (8% of the insulator's calculated gap), mostly too low. That missed our marks, but beat predicting no change between like cases. Against 36 measured valence offsets at insulators, HSE06 was 0.73 eV off on average (36% of their size), mostly too low. That missed our marks, but beat predicting no change between like cases. HSE06's isotropic hyperfine couplings were a median of 22% from 9 measured ones. That missed our marks, but beat predicting no change between like cases. For SiO₂ on the polar faces of 4H-SiC, the HSE06 barrier for holes from 4H-SiC into amorphous SiO₂, at its (0001) face, is 0.64 eV (23%) under the median of 4 laboratories' measurements, which span 1.1 eV. For SiO₂ on the polar faces of 4H-SiC, the HSE06 barrier for electrons from the valence edge of 4H-SiC into amorphous SiO₂, at its (0001) face, is 0.72 eV (12%) under one laboratory's measurement."], "members": [{"member": "at a depth of 0.9 Å (O253, which was bonded to two Si)", "note": "In HSE06's charge +3 the passivant has left the vacancy's neighbours, and bonds only to O238. That charge's energies and levels are those of the open vacancy with the passivant beside it. In HSE06's charge +2 the passivant has left the vacancy's neighbours, and bonds only to O238. That charge's energies and levels are those of the open vacancy with the passivant beside it. In HSE06's charge 0 the passivant has left the defect's own atoms, and bonds to Si175. In HSE06's charge −1 the passivant has left the defect's own atoms, and bonds to Si175.", "HSE06": 2.56, "HISS": 3.07, "TASK": 2.23, "r²SCAN": 2.17}, {"member": "at a depth of 2.6 Å (O278, which was bonded to two Si)", "note": "In HSE06's charge +1 the passivant has left the defect's own atoms, and bonds to Si175. In HSE06's charge 0 the passivant has left the defect's own atoms, and bonds to Si175. In HSE06's charge −1 the passivant has left the defect's own atoms, and bonds to Si175. ", "HSE06": 2.51, "HISS": 3.02, "TASK": 2.16, "r²SCAN": 2.12}, {"member": "at a depth of 3.1 Å (O232, which was bonded to two Si)", "note": "In HSE06's charge +3 the passivant has left the vacancy's neighbours, and bonds only to O190. That charge's energies and levels are those of the open vacancy with the passivant beside it. In HSE06's charge +2 the passivant has left the vacancy's neighbours, and bonds only to O190. That charge's energies and levels are those of the open vacancy with the passivant beside it. With the passivant: In charge −1 the atoms ended in different forms in HSE06 and r²SCAN, so part of their difference is one of structure. With the passivant: In HSE06's charge −1 the defect's rebonding has left Si180 short of a bond, about 6 Å away and 1.4 Å into the 4H-SiC from interface 1, the Si face, (0001), of 4H-SiC under SiO₂. A carrier on such an atom counts as staying at the defect, but the place given and the model of the images don't follow it there. ", "HSE06": 3.12, "HISS": 3.58, "TASK": 3.2, "r²SCAN": 2.77}, {"member": "at a depth of 5.0 Å (O221, which was bonded to two Si)", "note": "In HSE06's charge +3 the passivant has left the vacancy's neighbours, and bonds only to O251. That charge's energies and levels are those of the open vacancy with the passivant beside it. In HSE06's charge +2 the passivant has left the vacancy's neighbours, and bonds only to O251. That charge's energies and levels are those of the open vacancy with the passivant beside it.", "HSE06": 3.2, "HISS": 3.83, "TASK": 2.78, "r²SCAN": 2.78}], "agreement": {"margin": 0.05, "HISS against HSE06": {"on_each_member's_sign": {"agree": 4, "disagree": 0}, "on_each_pair's_order": {"agree": 5, "disagree": 0, "too_close_to_tell": 1}, "mean_difference": 0.527, "mean_absolute_difference_as_percent_of_the_mean_size": 18.5, "mean_absolute_difference_in_changes_between_members_as_percent_of_their_mean_size": 19.4}, "TASK against HSE06": {"on_each_member's_sign": {"agree": 4, "disagree": 0}, "on_each_pair's_order": {"agree": 4, "disagree": 1, "too_close_to_tell": 1}, "mean_difference": -0.255, "mean_absolute_difference_as_percent_of_the_mean_size": 10.4, "mean_absolute_difference_in_changes_between_members_as_percent_of_their_mean_size": 57.8}, "r²SCAN against HSE06": {"on_each_member's_sign": {"agree": 4, "disagree": 0}, "on_each_pair's_order": {"agree": 4, "disagree": 0, "too_close_to_tell": 2}, "mean_difference": -0.388, "mean_absolute_difference_as_percent_of_the_mean_size": 13.6, "mean_absolute_difference_in_changes_between_members_as_percent_of_their_mean_size": 8.0}}}]}